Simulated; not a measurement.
{"fragment": "CH3CH2CH2CH3", "formula": "C4H10", "face": "IrAl(110)", "about": "Part of a network of reactions for the thermal atomic layer deposition of IrAl on itself. The slab was cut from the crystal at rev-vdW-DF2's lattice (a = 3.006 Å), and is 6.5 Å thick, with its lowest 50% of atoms held and Al and Ir outermost. In rev-vdW-DF2 it had the lowest surface energy, by only 1 to 3%, of 8 endings of 5 low-index faces that aren't polar, each in its smallest cell, at chemical potentials midway between those of the film's equilibria with its two neighbouring solids. In rev-vdW-DF2's tests of this slab with Cl, CO and an adatom, a finer k-mesh than the energies' moved an energy of adsorption by up to 0.04 eV (2.2%), a wider cell (where the site was the same) by 0.02 eV (1.0%), and more held layers by 0.08 eV (4.1%), where the percentages are of those energies' mean size.", "method": "Plane-wave PAW DFT. rev-vdW-DF2 made the structures and vibrations, from starts that learned potentials proposed, and r²SCAN+rVV10, optB88-vdW and RPBE are single points on those structures. optB88-vdW is close kin to rev-vdW-DF2, so their agreement shows little, and RPBE has no dispersion, so it binds large fragments too weakly. A star marks what is adsorbed. Each fragment is alone in its cell on a clean face, where a film that grows is crowded and rough. Energies are electronic, with no zero-point energy unless they say so. The slab is Al32Ir32, with its lowest 32 atoms held, in a cell of 1.02 nm² by 25 Å, with a dipole correction. Its k-mesh is 2×2 shifted for structures and 3×3 for energies, which are extrapolated from a Gaussian smearing of 0.2 eV. Each energy had a search for lower electronic states. rev-vdW-DF2's also tested for a magnet, and the other methods have spin only where it found one. Free molecules and solids were relaxed in rev-vdW-DF2 too, in cells and meshes of their own, and each method has one cutoff for them and the slab. Atoms count as bonded within 1.22 times the sum of their covalent radii plus 0.1 Å, and hollows of different stacking aren't told apart. Wavenumbers are with the slab held still, so by the reduced mass the stretch of a bond to one of its atoms is too low, by up to about half where that atom is much the lighter.", "search": "The learned potential PET-MAD relaxed 112 starts, which were made by docking it at random sites. It then tried 64 changes to the lowest. Another learned potential relaxed 144 more starts. DFT relaxed 5 of the proposed structures.", "known_errors": ["Against 9 binding energies of H, O and small molecules on Ru, Rh and Ir, derived from measurements, the mean absolute error was 0.33 eV (29% of the mean size) in rev-vdW-DF2, 0.49 (43%) in r²SCAN+rVV10, 0.33 (29%) in optB88-vdW and 0.29 (25%) in RPBE. In rev-vdW-DF2, all of them were too strong. RPBE's error is mostly that of NH₃ and two alkanes, which it binds too weakly or not at all. In rev-vdW-DF2, 7 differences between them of over 0.2 eV (0.61 on average) were 25% off, and 100% had the right sign. So rev-vdW-DF2 missed our pass mark (0.2 eV and 25%, with differences under 50% off and 85% right in sign). Trends between faces are barely tested. No measured case had a halogen, a precursor or a large ligand, or was on Mo or a compound.", "A random 75 early fragments were searched again, about three times as hard and from another seed. In rev-vdW-DF2 that found a state over 0.1 eV lower (3% of a mean formation energy) in 6 of them, by at most 0.8 eV. The larger ones among them had had about 50 to 65 starts on PET-MAD, where later ones have 112."], "adsorption_energy_eV": {"reaction": "CH3CH2CH2CH3(g) → CH3CH2CH2CH3*", "rev-vdW-DF2": -0.43, "r²SCAN+rVV10": -0.51, "optB88-vdW": -0.5, "RPBE": 0.28, "range": "0.79 eV, 184% of their mean size (0.08 eV without RPBE)", "signs": "differ, but only by RPBE's"}, "formation_energy_eV": {"reaction": "4 CH4(g) → CH3CH2CH2CH3* + 3 H2(g)", "rev-vdW-DF2": 1.53, "r²SCAN+rVV10": 1.71, "optB88-vdW": 1.46, "RPBE": 2.66, "range": "1.20 eV, 65% of their mean size (0.25 eV without RPBE)", "signs": "agree"}, "desorption": {"about": "Whole, by detailed balance with an ideal gas, assuming that every collision sticks with no barrier, on 15 sites a nm². It may react sooner. The adsorbate's atoms vibrate harmonically on a rigid slab, with imaginary modes and those under 50 cm⁻¹ raised to that, which understates the entropy of what is loosely bound.", "°C": [200, 300, 400], "rev-vdW-DF2_zero_point_change_on_adsorbing_eV": -0.03, "free_energy_of_adsorption_at_10_Pa_eV": {"rev-vdW-DF2": [0.69, 0.92, 1.15], "r²SCAN+rVV10": [0.61, 0.84, 1.06], "optB88-vdW": [0.62, 0.85, 1.07]}, "log10_rate_constant_per_s": {"rev-vdW-DF2": [11.4, 12.1, 12.5], "r²SCAN+rVV10": [10.5, 11.4, 11.9], "optB88-vdW": [10.6, 11.4, 12.0], "range": [0.9, 0.7, 0.6]}, "unbound_at_this_structure_or_too_weakly_bound_for_a_rate_in": ["RPBE"]}, "in_rev-vdW-DF2": {"bonded": "no bond to the slab", "bonds_to_the_slab_Å": "none, and the nearest contact is 2.30 Å", "own_bonds_Å": {"C1–C5": 1.52, "C5–C8": 1.52, "C8–C11": 1.52}, "bader_charge_e": -0.02, "bader_charges_e": {"C1": 0.02, "C5": 0.04, "C8": 0.06, "C11": 0.01}, "work_function_eV": {"clean": 5.22, "with_it": 4.82}, "largest_move_of_a_slab_atom_Å": 0.04, "wavenumbers_cm-1": "22 38 48 65 92 123 163 238 263 275 420 702 777 825 925 951 1003 1050 1131 1149 1214 1258 1273 1334 1355 1358 1369 1420 1431 1435 1441 1445 2536 2843 2886 2910 2922 2932 2960 2975 2993 3002", "poses_and_their_eV_above_it_on_the_structures_mesh": [["no bond to the slab", 0.0], ["no bond to the slab", 0.04]], "structure_Å": "C1 0.00 0.00 3.44; H2 -0.82 0.61 3.01; H3 -0.07 -1.01 3.01; H4 -0.19 -0.08 4.53; C5 1.36 0.64 3.18; H6 1.56 0.61 2.07; H7 2.16 0.03 3.62; C8 1.46 2.08 3.65; H9 0.73 2.70 3.10; H10 1.16 2.13 4.71; C11 2.86 2.67 3.49; H12 3.17 2.68 2.43; H13 3.61 2.08 4.05; H14 2.91 3.71 3.85"}, "run_times": ["a search for a fragment's poses with the learned potential PET-MAD (78 atoms): 647 s on 16 vCPUs (Intel Xeon).", "relaxations with a learned potential, and not DFT (78 atoms): 17 s on one shared H100.", "rev-vdW-DF2 relaxation of a slab, 6 runs (64 to 78 atoms): 18 to 592 s each on 16 vCPUs (AMD EPYC, Intel Xeon).", "rev-vdW-DF2 single point on a slab, with a search for lower electronic states, 3 runs (64 to 78 atoms): 13 to 581 s each on 16 vCPUs (AMD EPYC, Intel Xeon).", "r²SCAN+rVV10 single point on a slab, with a search for lower electronic states, 2 runs (64 to 78 atoms): 79 to 133 s each on 16 vCPUs (AMD EPYC).", "optB88-vdW single point on a slab, with a search for lower electronic states, 2 runs (64 to 78 atoms): 30 to 103 s each on 16 vCPUs (AMD EPYC, Intel Xeon).", "RPBE single point on a slab, with a search for lower electronic states, 2 runs (64 to 78 atoms): 19 to 78 s each on 16 vCPUs (AMD EPYC, Intel Xeon).", "rev-vdW-DF2 force constants of an adsorbate by finite differences in the DFT code, 3 runs (78 atoms): 190 to 1,461 s each on 16 vCPUs (AMD EPYC, Intel Xeon)."]}